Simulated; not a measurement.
{"material": "amorphous Zn₄₉Mg₂₆Al₁₈Ga₇ oxide", "nominal_atomic_percent": {"Al": 8.47, "Ga": 3.29, "Mg": 12.24, "O": 52.94, "Zn": 23.06}, "how_its_cells_were_made": "The learned potential PET-MAD-S 1.6 cooled 6 melts of about 101 atoms (starting temperature 3000 to 3400 K) at 67 to 210 K/ps, with its pressure corrected to DFT's, to 45% of their starting temperature, and then to 300 K in a few ps. VASP, in r²SCAN+rVV10 without spin, then relaxed each glass's atoms and volume at 0 K. Springs kept the hot anions from pairing. So fast a quench leaves more disorder than a real glass has, and the composition may really crystallise or unmix.", "cell": "Number 2 of 6. One cell's values scatter about the glass's.", "atoms_in_the_cell": {"Al": 8, "Ga": 4, "Mg": 12, "O": 53, "Zn": 23}, "structure": {"method": "A learned potential's quench, last relaxed in r²SCAN+rVV10 by our DFT code.", "cubic_cell_side_angstrom": 10.562, "positions_angstrom": {"Al": [[1.96, 10.1, 1.57], [3.87, 7.53, 1.3], [0.63, 9.76, 4.41], [0.38, 6.84, 8.84], [8.31, 9.13, 4.83], [0.15, 6.94, 6.08], [2.94, 6.15, 9.47], [9.72, 6.34, 3.63]], "Ga": [[4.52, 1.18, 0.97], [6.26, 8.3, 7.71], [3.22, 3.05, 9.16], [3.9, 2.73, 5.88]], "Mg": [[1.49, 3.97, 4.22], [8.96, 3.04, 3.61], [3.55, 4.32, 2.25], [5.33, 4.96, 7.94], [3.42, 0.17, 4.11], [9.87, 8.6, 1.59], [2.36, 5.06, 6.85], [6.93, 5.13, 3.02], [5.98, 0.05, 5.84], [5.56, 8.3, 3.77], [1.79, 8.96, 9.61], [0.91, 1.04, 9.07]], "O": [[1.41, 2.86, 9.39], [3.59, 3.84, 4.16], [10.55, 8.32, 10.06], [1.17, 8.38, 5.51], [7.87, 1.35, 9.64], [9.32, 6.06, 9.32], [6.82, 1.33, 7.05], [9.68, 10.13, 5.22], [4.27, 6.39, 10.55], [9.19, 3.76, 0.02], [8.43, 3.59, 7.39], [2.04, 10.25, 8.23], [2.24, 7.41, 8.49], [6.21, 3.96, 9.34], [4.83, 9.36, 7.17], [4.71, 1.34, 4.97], [6.29, 6.5, 7.49], [0.8, 9.45, 2.7], [2.72, 8.74, 0.72], [8.89, 4.91, 3.0], [10.15, 7.96, 7.53], [6.02, 1.34, 1.95], [3.77, 8.82, 4.44], [7.13, 3.35, 4.26], [3.03, 6.39, 2.39], [10.35, 1.02, 7.52], [1.57, 3.87, 2.16], [8.93, 1.54, 2.4], [8.97, 7.98, 3.68], [10.37, 3.17, 4.94], [5.44, 4.21, 2.15], [3.63, 2.77, 0.4], [4.12, 2.04, 7.93], [9.16, 6.15, 5.51], [10.3, 6.71, 1.91], [8.07, 9.43, 1.16], [6.15, 6.46, 4.3], [2.16, 3.23, 6.24], [1.68, 0.51, 4.87], [7.43, 8.65, 6.3], [3.33, 6.4, 5.85], [6.84, 9.87, 4.14], [7.04, 8.6, 9.33], [5.11, 0.41, 9.94], [1.36, 5.72, 10.13], [0.81, 6.01, 4.45], [5.22, 4.0, 6.31], [7.2, 6.05, 1.07], [1.17, 0.58, 0.39], [3.23, 0.58, 2.18], [3.44, 4.79, 8.49], [5.29, 8.29, 1.88], [0.59, 5.63, 7.32]], "Zn": [[8.59, 1.57, 7.79], [1.31, 5.76, 1.58], [8.06, 4.57, 9.04], [0.75, 1.81, 5.96], [2.49, 7.18, 4.15], [0.2, 9.72, 7.05], [6.96, 3.07, 6.11], [6.92, 7.89, 0.97], [3.29, 8.3, 6.38], [6.06, 2.0, 8.81], [8.62, 2.06, 0.67], [7.53, 0.23, 2.55], [9.04, 5.47, 1.01], [3.92, 0.1, 8.35], [7.33, 6.58, 5.85], [7.01, 10.31, 10.28], [5.76, 4.91, 0.4], [8.83, 8.05, 9.17], [0.16, 4.25, 9.59], [5.61, 2.57, 3.39], [9.77, 4.4, 6.3], [4.69, 5.35, 4.9], [1.61, 2.37, 1.01]]}}, "density": {"method": "The volume that VASP's r²SCAN+rVV10 gave after the learned potential's quench.", "known_error": "It was 4% from the measured density (root mean square) in 45 oxide glasses and dense films.", "g_per_cm3": 4.42}, "thermal_conductivity": {"method": "Calculated by the harmonic theory of Allen and Feldman, in r²SCAN+rVV10 without spin, by our plane-wave PAW DFT code. That relaxed the cell's atoms again at its volume, to 0.003 eV/Å, and found its force constants by perturbation theory, at 500 eV and Γ. They were interpolated to 4×4×4 wavevectors, with the long-ranged forces of the Born charges. A mode's diffusivity sums its couplings to the others by the heat flux, and we gave that sum's delta function a Gaussian's standard deviation of 1.1 meV, which is four spacings of the lower half of the modes. The modes have Bose–Einstein statistics, and the structure is frozen at every temperature. Anharmonicity, the long free paths of sound waves, any electrons' heat and a film's interfaces are left out.", "known_error": "It usually reads low, and it failed its check on films. For about 55 bulk oxide glasses at room temperature, it gave a median 0.8 of the measured value, and 0.65 to 1.1 for eight in ten. About a quarter of those were measured as diffusivities, which we multiplied by our own heat capacities. For 19 oxide and nitride films the median was 0.8 too, but that range was 0.5 to 1.6, and it predicted the changes between one laboratory's films no better than assuming none. In–Zn and In–Ga–Zn oxides read 0.45 to 0.75, and no oxide of Hf or Zr could be checked. Other temperatures are nearly unchecked, and the cold values can be much lower still, as Si₃N₄'s was at 100 K.", "at_300_k_w_per_m_k": 0.883, "along_x_y_and_z_at_300_k_w_per_m_k": [0.895, 0.858, 0.896], "by_temperature_w_per_m_k": {"100 K": 0.456, "150 K": 0.627, "200 K": 0.745, "250 K": 0.826, "300 K": 0.883, "400 K": 0.953, "500 K": 0.991, "600 K": 1.01}}, "dielectric_response": {"method": "Perturbation theory in r²SCAN+rVV10 by our DFT code, on a shifted 2×2×2 mesh, with the ions' part from the harmonic modes at Γ. One soft mode can dominate that part in a cell.", "known_error": "These weren't themselves checked against measurements. In 356 oxide cells both constants were a median 2% above those of a method in VASP, whose static constant erred by about 25% against measured oxides. That one was 1.6 to 1.8 times too high for five of nine films with much La or Zr, and only 0.4 to 0.6 of the four highest measured constants, those of Nb₂O₅, SrTa₂O₆, LaLuO₃ and a bismuth borate.", "electronic_dielectric_constant": 3.45, "static_dielectric_constant": 11.8, "mean_born_charges_e": {"Al": 2.68, "Ga": 2.72, "Mg": 1.97, "O": -1.94, "Zn": 2.03}}, "notes_on_the_results": {"remarks": ["1 of the 6 melts showed Bragg peaks at first, and ended amorphous only when cooled again, faster."]}, "run_times": ["r²SCAN+rVV10 relaxation, perturbation theory with a field and Allen–Feldman sums in our DFT code (100 atoms): 538 s on 16 vCPUs (AMD EPYC)."]}